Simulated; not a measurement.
{"formula": "BaCaSb", "space_group": "P4/nmm", "property": "band gap", "method": {"name": "HSE06, without phonons or spin–orbit coupling", "program": "dft", "known_error": "In our tests HSE06 closed several narrow gaps, of up to 0.3 eV, and an optical one of 0.75 eV. A zero can also be false where the real crystal has a lower symmetry."}, "caution": "The crystal's structure or ground state is in some doubt; see the notes after the results.", "values": {"band_gap_eV": 0.0, "sizes_of_the_largest_moments_within_atomic_spheres_μB": {"Ca": 0.18, "Ba": 0.16}}, "structure": {"origin_choice": 2, "cell": {"a": 4.931, "c": 9.103}, "sites": [["Ba", "2c", 0.25, 0.25, 0.356], ["Ca", "2a", 0.75, 0.25, 0], ["Sb", "2c", 0.25, 0.25, 0.76]], "relaxed_in": "r²SCAN+rVV10", "starting_structure": "a calculated one from the Alexandria database"}, "ground_state": {"method": "r²SCAN+rVV10", "program": "dft", "energy_above_hull_meV_per_atom": 71, "band_gap_eV": 0.0, "band_gap_with_spin_orbit_eV": 0.0, "magnetic_order": "ferromagnetic", "kind_of_order_is_decided_in_this_method": false}, "notes_on_the_results": {"notes": ["It isn't counted as a half-metal in HSE06: the minority spin has a gap of 1.55 eV, but the Fermi level lies at or beyond its upper edge.", "The remaining notes are on the crystal's structure and ground state.", "The crystal lies 71 meV per atom above another structure of this formula, one from our own calculations in space group I4/mmm.", "The magnetic order is undecided, since the lowest states are too close to rank with confidence. DFT often gives a metal weak moments that the real one lacks, so this one's may not be real."]}, "run_times": {"this_property": ["HSE06 single point with band energies (6 atoms, 64 k-points, bands at 4 k-points, spin-polarised): 40 s on 16 vCPUs (Intel Xeon)."]}}